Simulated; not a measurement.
{"formula": "YSi", "space_group": "Cmcm", "property": "plasma frequency and Fermi velocity", "method": {"name": "r²SCAN", "program": "The DFT code and BoltzTraP2 26.3.1", "known_error": "In our tests on 28 metals, its plasma frequencies missed the measured ones by 13% in the median and were mostly too high, most of all in the magnets Fe and FeSn, at 1.7 and 2.6 times the measured."}, "notes": ["BoltzTraP2 interpolated the bands from 385 irreducible k-points. The sums over the Fermi surface are at 300 K, without spin–orbit coupling. The plasma frequency is Drude's, unscreened. All electrons are taken to have one mean free path λ, which isn't calculated. Correlations that make electrons heavier are left out."], "structure": {"cell": {"a": 4.287, "b": 10.561, "c": 3.84}, "sites": [["Y", "4c", 0, 0.1404, 0.25], ["Si", "4c", 0, 0.4244, 0.25]], "relaxed_in": "r²SCAN", "starting_structure": "a calculated one from the Materials Project"}, "values": {"plasma_frequency_eV": 3.83, "rms_fermi_velocity_1e5_m_per_s": 5.1, "resistivity_times_mean_free_path_1e-16_ohm_m2": 17.7, "lowest_plasma_frequency_eV": 2.09, "highest_plasma_frequency_eV": 5.63, "resistivity_times_mean_free_path_along_best_axis_1e-16_ohm_m2": 8.19, "resistivity_times_mean_free_path_along_worst_axis_1e-16_ohm_m2": 57.3}, "ground_state": {"method": "r²SCAN", "program": "dft", "energy_above_hull_meV_per_atom": 0, "magnetic_order": "none"}, "notes_on_the_results": {"notes": ["The plasma frequency is 5.63 eV along c, 2.84 along b and 2.09 along a, with a root mean square of 3.83.", "The resistivity times λ is 8.19 × 10⁻¹⁶ Ω m² along c, 33.9 along b and 57.3 along a, with a harmonic mean of 17.7."]}, "run_times": {"this_property": ["r²SCAN single point with band energies, 3 runs (4 atoms, 480 k-points): from 9 s (bands at 161 k-points) to 14 s (bands at 385 k-points) on 4 vCPUs (Intel Xeon), summing to 35 s.", "BoltzTraP2, band interpolation and Boltzmann transport, 2 runs (4 atoms, 3 bands): 4 s (161 irreducible k-points) and 4 s (385 irreducible k-points) on 4 vCPUs (Intel Xeon).", "Together these used 2.9 vCPU-minutes."]}}